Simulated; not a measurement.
{"series": "CHC(CH)O*, on the clean faces of conductors", "what_changes": "the face", "about": "These values are gathered from the members' own records, and the series may have further members that aren't given here. A pair of members is compared in the methods that have both. The methods disagree on it if two put it in opposite orders, each by more than any stated margin, and it's otherwise too close to tell if one is within that margin. Signs are counted likewise. A percentage is null where the mean size is within the margin. Agreement between methods doesn't show that they're right.", "quantities": [{"quantity": "the energy of 3 CH4(g) + H2O(g) → CHC(CH)O* + 6 H2(g), in eV", "methods_and_checks": ["Plane-wave PAW DFT. rev-vdW-DF2 made the structures and vibrations, from starts that learned potentials proposed, and r²SCAN+rVV10, optB88-vdW and RPBE are single points on those structures. optB88-vdW is close kin to rev-vdW-DF2, so their agreement shows little, and RPBE has no dispersion, so it binds large fragments too weakly. A star marks what is adsorbed. Each fragment is alone in its cell on a clean face, where a film that grows is crowded and rough. Energies are electronic, with no zero-point energy unless they say so. Against 9 binding energies of H, O and small molecules on Ru, Rh and Ir, derived from measurements, the mean absolute error was 0.33 eV (29% of the mean size) in rev-vdW-DF2, 0.49 (43%) in r²SCAN+rVV10, 0.33 (29%) in optB88-vdW and 0.29 (25%) in RPBE. In rev-vdW-DF2, all of them were too strong. RPBE's error is mostly that of NH₃ and two alkanes, which it binds too weakly or not at all. In rev-vdW-DF2, 7 differences between them of over 0.2 eV (0.61 on average) were 25% off, and 100% had the right sign. So rev-vdW-DF2 missed our pass mark (0.2 eV and 25%, with differences under 50% off and 85% right in sign). Trends between faces are barely tested. No measured case had a halogen, a precursor or a large ligand, or was on Mo or a compound."], "members": [{"member": "Ru(10-15)", "rev-vdW-DF2": 2.72, "r²SCAN+rVV10": 2.97, "optB88-vdW": 2.76, "RPBE": 4.3}, {"member": "RuAl(110)", "rev-vdW-DF2": 3.62, "r²SCAN+rVV10": 3.91, "optB88-vdW": 3.66, "RPBE": 4.78}], "agreement": {"margin": 0.05, "all methods but RPBE": {"on_each_member's_sign": {"agree": 2, "disagree": 0}, "on_each_pair's_order": {"agree": 1, "disagree": 0}}, "all methods": {"on_each_member's_sign": {"agree": 2, "disagree": 0}, "on_each_pair's_order": {"agree": 1, "disagree": 0}}, "r²SCAN+rVV10 against rev-vdW-DF2": {"on_each_member's_sign": {"agree": 2, "disagree": 0}, "on_each_pair's_order": {"agree": 1, "disagree": 0}, "mean_difference": 0.27, "mean_absolute_difference_as_percent_of_the_mean_size": 8.5, "mean_absolute_difference_in_changes_between_members_as_percent_of_their_mean_size": 4.4}, "optB88-vdW against rev-vdW-DF2": {"on_each_member's_sign": {"agree": 2, "disagree": 0}, "on_each_pair's_order": {"agree": 1, "disagree": 0}, "mean_difference": 0.04, "mean_absolute_difference_as_percent_of_the_mean_size": 1.3, "mean_absolute_difference_in_changes_between_members_as_percent_of_their_mean_size": 0.0}, "RPBE against rev-vdW-DF2": {"on_each_member's_sign": {"agree": 2, "disagree": 0}, "on_each_pair's_order": {"agree": 1, "disagree": 0}, "mean_difference": 1.37, "mean_absolute_difference_as_percent_of_the_mean_size": 43.2, "mean_absolute_difference_in_changes_between_members_as_percent_of_their_mean_size": 46.7}}}]}